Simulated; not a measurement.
{"formula": "Na8Ga2O7", "space_group": "P2_1/c", "property": "point defect", "of": {"defect": "Tb on Na's site", "site": ["Na", "4e", 0.3946, 0.7402, 0.4679]}, "method": {"name": "HSE06 supercell at one k-point, with the atoms held where r²SCAN left them after a search in PBEsol, and corrected for its size, with the 4f electrons of Tb held in the core, as many as Tb³⁺ has", "program": "VASP 6.6.1, with our DFT code for the band gap and the permittivities, and pydefect 0.10.1 for the correction", "known_error": "This sort of defect wasn't checked systematically, but donors' levels deeper than 0.1 eV were 0.3 eV from measured ones on average, and anion vacancies' 0.5 eV; any level at which the 4f shell of Tb gains or loses an electron is missing, and so is any charge that needs one."}, "notes": ["The 4f electrons of Tb are held in the core, so any band edge, level or trapping that they would bring is left out.", "Only the nearest neighbours are listed, so longer bonds may be left out.", "The remaining notes are on the crystal's structure and ground state.", "The gap in r²SCAN is typically 20 to 30% too narrow, by our tests."], "caution": "Some of these results are doubtful; see the notes after them.", "values": {"host_band_gap_eV": 3.98, "stable_charges": null, "transition_levels": [{"charges": "+2/+1", "above_valence_band_eV": null, "below_conduction_band_eV": null}, {"charges": "+1/0", "above_valence_band_eV": null, "below_conduction_band_eV": null}]}, "structure": {"cell": {"a": 8.611, "b": 10.914, "c": 9.969, "beta": 107.69}, "sites": [["Na", "4e", -0.0002, 0.2321, 0.1277], ["Na", "4e", 0.0687, 0.0281, 0.6434], ["Na", "4e", 0.1596, 0.5039, 0.4828], ["Na", "4e", 0.2132, 0.2502, 0.9294], ["Na", "4e", 0.2435, 0.5539, 0.7904], ["Na", "4e", 0.3824, 0.026, 0.5781], ["Na", "4e", 0.3946, 0.7402, 0.4679], ["Na", "4e", 0.4139, 0.0381, 0.8566], ["Ga", "4e", 0.1927, 0.7158, 0.154], ["Ga", "4e", 0.4068, 0.2026, 0.226], ["O", "4e", 0.0446, 0.6526, 0.6073], ["O", "4e", 0.1729, 0.616, 0.9976], ["O", "4e", 0.1784, 0.6184, 0.3013], ["O", "4e", 0.2503, 0.1757, 0.6834], ["O", "4e", 0.3979, 0.1115, 0.379], ["O", "4e", 0.394, 0.1106, 0.0675], ["O", "4e", 0.3971, 0.7021, 0.7175]], "relaxed_in": "r²SCAN", "starting_structure": "a measured one from the Crystallography Open Database"}, "ground_state": {"method": "r²SCAN", "program": "our DFT code", "energy_above_hull_meV_per_atom": 0, "magnetic_order": "none"}, "notes_on_the_results": {"notes": ["Charges from +2 to 0 were calculated, in a supercell of 68 atoms whose images lie 8.6 Å apart. There, at one mean-value k-point, away from Γ, VASP relaxed twelve defect structures with PBEsol, and then, with r²SCAN, the best at each charge that the defect held. A relaxation stops, often at its first step in the second functional, once it is predicted to gain under 4 meV more in the first or 8 meV in the second, and that gain is counted. One that runs out of steps may have up to 50 meV left. The size correction (after Kumagai and Oba) uses a static permittivity of 7.4 to 9.9 by axis. Of three sites it is on the one that is lowest at a charge of +2, by 0.25 and 0.33 eV in PBEsol. Its other charges were started only there, and on another site its levels may differ. Of the eight sites that Na has, only three were calculated.", "VASP then ran HSE06 on two of the defect's structures and on the perfect cell, with the atoms held. Those are the states that were stable in r²SCAN or might become so, and the hybrid hasn't tested any other charge. The valence-band top is the perfect cell's highest level, moved by r²SCAN's step from its k-point to the true top, and the gap of 4.0 eV is HSE06's by our DFT code.", "As the Fermi level rises through the gap, the defect's charge seems to go from +2 to +1, then 0. (+2/+1) isn't settled: at a charge of +1, no state was found that holds its electron, but with a calculated band mass of 0.39 free-electron masses that would be bound too tightly for a hydrogen-like model. (+1/0) isn't settled: at a charge of +1, no state was found that holds its electron, but with a calculated band mass of 0.39 free-electron masses that would be bound too tightly for a hydrogen-like model. It isn't known whether the defect can turn negative.", "Counting from the valence-band top, the study from r²SCAN's energies, in the same gap, has (+2/+1) not settled; (+1/0) not settled. Not all of that study's levels are settled.", "At a charge of +2, it has 6 O at 2.28 to 2.38 Å and 1 Ga at 2.98 Å, where Na had 6 O at 2.41 to 2.58 Å, 1 Na at 2.91 Å and 1 Ga at 2.94 Å (of which 1 Na is now 3.23 Å away).", "In HSE06 some of the charge is in a band at a charge of +1, so that state is left out.", "These further numbers aren't settled. A state at a charge of +1 isn't counted, since some of the charge is in a band. If it is counted, then by HSE06's own states, at +2 and +1, (+2/+1) lies 0.32 eV below the conduction-band bottom. The energy of so spread an electron depends on the cell. At its one k-point, the perfect crystal's lowest empty level lies 0.62 eV above the conduction-band bottom, and the electron gains up to 0.15 eV by exchange with itself.", "HSE06 often makes so wide a gap too narrow, by a few tenths of an eV or, in the widest, by over 2 eV, so levels may lie further from one edge or both than is given, and one just inside the true gap may be missed."]}, "run_times": {"this_property": ["Our DFT code, r²SCAN single point (68 atoms, 12 k-points): 8 s on 16 vCPUs (AMD EPYC).", "Our DFT code, HSE06 single point with band energies (68 atoms, 12 k-points, bands at 1 k-point): 4.1 min on 32 vCPUs (AMD EPYC).", "Our DFT code, r²SCAN single point with band energies (68 atoms, 24 k-points, bands at 4 k-points): 17 s on 16 vCPUs (AMD EPYC).", "Our DFT code, r²SCAN DFPT Γ-point phonons, permittivity and Born charges with their ground state (68 atoms, 12 k-points, further k-points of its own for the field's response): 6.3 min on 16 vCPUs (AMD EPYC).", "pydefect, finite-size charge corrections, 10 runs: 1 to 3 s each on 4 vCPUs (AMD EPYC), summing to 19 s.", "Its runs, timed or not, include those on the perfect crystal, and the semilocal search for the defect's structures."]}}